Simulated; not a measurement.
{"formula": "AlNbO4", "space_group": "C2/m", "property": "Seebeck coefficient against doping and temperature", "of": {"carriers": "electrons"}, "method": {"name": "Boltzmann equation at a constant relaxation time, on HSE06's bands with spin–orbit coupling, as our own script fitted them to its levels and r²SCAN's", "program": "The DFT code and BoltzTraP2 26.3.1", "known_error": "In our only tests with gaps over 1 eV in r²SCAN, on three oxides and TiCoSb, whose gaps reach 2.2 eV, it fell short of all 14 measured coefficients, typically by a third."}, "notes": ["BoltzTraP2 interpolated the bands from 342 k-points that symmetry leaves distinct, and misses further points near the edges by about 1 meV.", "Each mass is that of one parabolic band with as many electrons and the same conductivity or Seebeck coefficient.", "While one sign of carrier conducts, the coefficient depends on how the relaxation time changes with energy, and not on its length. The second set of values has scattering in proportion to the density of states, which in doped crystals missed measurements by more, nearly always falling short, and sometimes had the wrong sign.", "Doping only moves the Fermi level in the static crystal's bands, which is crude at 10²¹ per cm³. Phonon drag and polarons are left out, and whether the crystal can be so doped or so heated isn't calculated.", "The remaining notes are on the crystal's structure and ground state.", "In a wide-gap oxide of Ti, V, Nb, Ta, Mo or W, the gap in r²SCAN is typically 0 to 15% below the measured edge of absorption, by our tests."], "caution": "Some of these results are doubtful; see the notes after them.", "structure": {"cell": {"a": 12.135, "b": 3.766, "c": 6.482, "beta": 107.76}, "sites": [["Al", "4i", 0.2021, 0, 0.3235], ["Nb", "4i", 0.1047, 0, 0.7369], ["O", "4i", 0.0572, 0, 0.3624], ["O", "4i", 0.1409, 0, 0.0265], ["O", "4i", 0.2631, 0, 0.6417], ["O", "4i", 0.3576, 0, 0.2965]], "relaxed_in": "r²SCAN", "starting_structure": "a calculated one from the Materials Project"}, "values": {"net_doping_per_cm3": [1e+18, 1e+19, 1e+20, 1e+21], "seebeck_coefficient_microvolt_per_K": {"300 K": [-631, -433, -238, -66], "600 K": [-703, -505, -308, -122], "900 K": [-751, -553, -355, -168]}, "seebeck_coefficient_with_scattering_by_density_of_states_microvolt_per_K": {"300 K": [-598, -401, -212, -54], "600 K": [-676, -478, -281, -92], "900 K": [-716, -518, -320, -127]}, "seebeck_coefficient_by_axis_microvolt_per_K": {"best conducting": {"300 K": [-635, -437, -241, -70], "600 K": [-710, -512, -314, -131], "900 K": [-761, -562, -365, -178]}, "second": {"300 K": [-623, -425, -230, -54], "600 K": [-682, -483, -285, -86], "900 K": [-713, -515, -316, -118]}, "third": {"300 K": [-572, -374, -174, -31], "600 K": [-659, -461, -268, -150], "900 K": [-786, -588, -396, -259]}}, "conductivity_over_relaxation_time_1e18_per_ohm_m_s": {"300 K": [0.02, 0.2, 1.9, 18], "600 K": [0.018, 0.18, 1.8, 16], "900 K": [0.016, 0.16, 1.6, 14]}, "conductivity_over_relaxation_time_by_axis_1e18_per_ohm_m_s": {"best conducting": {"300 K": [0.043, 0.43, 4.3, 41], "600 K": [0.041, 0.41, 4.1, 38], "900 K": [0.037, 0.37, 3.7, 35]}, "second": {"300 K": [0.015, 0.15, 1.5, 12], "600 K": [0.012, 0.12, 1.2, 9.7], "900 K": [0.0095, 0.095, 0.93, 7.3]}, "third": {"300 K": [0.00052, 0.0051, 0.045, 0.15], "600 K": [0.00029, 0.0029, 0.027, 0.18], "900 K": [0.00025, 0.0025, 0.024, 0.22]}}, "fermi_level_above_the_conduction_band_bottom_eV": {"300 K": [-0.13, -0.07, 0.0, 0.12], "600 K": [-0.31, -0.19, -0.07, 0.1], "900 K": [-0.51, -0.33, -0.15, 0.06]}, "conductivity_mass_in_electron_masses": {"300 K": [1.4, 1.4, 1.5, 1.6], "600 K": [1.6, 1.6, 1.6, 1.7], "900 K": [1.8, 1.8, 1.8, 2.0]}, "seebeck_mass_in_electron_masses": {"300 K": [2.9, 2.9, 2.9, 2.3], "600 K": [2.5, 2.5, 2.5, 2.3], "900 K": [2.5, 2.5, 2.4, 2.4]}, "highest_power_factor_over_relaxation_time_1e10_W_per_m_K2_s": {"300 K": 13, "600 K": 26, "900 K": 40}, "doping_at_that_power_factor_per_cm3": {"300 K": 3e+20, "600 K": 6e+20, "900 K": 1e+21}, "seebeck_coefficient_at_that_power_factor_microvolt_per_K": {"300 K": -160, "600 K": -165, "900 K": -168}, "gap_of_these_bands_eV": 5.12}, "ground_state": {"method": "r²SCAN", "program": "dft", "energy_above_hull_meV_per_atom": 0, "magnetic_order": "none"}, "notes_on_the_results": {"notes": ["The bands are r²SCAN's, corrected by a fit to HSE06's own levels at 53 k-points. Near the edges the fit misses a point that is left out of it by about 3 meV, on average.", "The bands have a gap of 5.12 eV, against a gap of 4.04 eV in r²SCAN with spin–orbit coupling.", "Within 0.3 eV of their bottom, the conduction bands have minima at the zone-boundary point k = (0, 0, 0.5) (one valley) and at a point near k = (0.97, 0.38, −0.42) (2 valleys, 0.30 eV higher). Here k is in the reciprocal axes of the conventional cell. Valleys with a barrier of under 15 meV between them count as one.", "The values without an axis are for grains of all orientations side by side. In so low a symmetry the axes are the conductivity's principal ones, which are found anew at each doping and temperature. It can conduct under 5% as well along the third as it does at best, so the coefficient there is of little use.", "The highest power factor is sought among the dopings of 10¹⁷ to 10²¹ per cm³ that give the coefficient the carriers' own sign, and leave the Fermi level within 0.5 eV of the gap. At 900 K it is still rising at one of those limits."]}, "run_times": {"this_property": ["r²SCAN+SOC single point with band energies, 5 runs (12 atoms, 72 k-points): from 13 s (bands at 13 k-points) to 62 s (bands at 142 k-points) on 16 vCPUs (AMD EPYC), summing to 2.6 min.", "Gaussian-process model of a hybrid's correction to the bands, 3 runs: 2 to 3 s each on 4 vCPUs (Intel Xeon), summing to 7 s.", "HSE06+SOC single point with band energies, 2 runs (12 atoms, 36 k-points, light settings): 3.9 min (bands at 22 k-points) and 9.5 min (bands at 18 k-points) on 16 vCPUs (AMD EPYC).", "BoltzTraP2, band interpolation and Boltzmann transport (12 atoms, 12 bands, 342 irreducible k-points): 5 s on 4 vCPUs (Intel Xeon).", "BoltzTraP2, band interpolation and search for valleys (12 atoms, 12 bands, 342 irreducible k-points): 2 s on 4 vCPUs (Intel Xeon).", "Together these used 4.3 vCPU-hours."]}}